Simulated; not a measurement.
{"material": "amorphous SiO₂/largely crystalline HfO₂ with an oxide layer of 75% Ga and 25% Mo", "family": "dipole layers between amorphous silica and largely crystalline hafnia", "design": {"dopant": "Mo", "codopant": "Ga", "share": 75}, "added_cations_1e14_per_cm2": {"Ga": 5.44, "Mo": 1.81}, "method": "Learned potentials made this structure. NEP89 quenched the two films, and PET-MAD relaxed them, and then, with every mass set to 25 u, melted the middle of the stack at 5000 K, held it at 3200 K for 4.5 ps, cooled it to 1400 K in 9 ps and then to 100 K, and relaxed it. r²SCAN at 500 eV (PAW, Γ point, dipole correction) then relaxed it for up to 12 steps, towards 0.12 eV/Å. Atoms tagged 0 stayed where the potentials put them, and those tagged 2 moved as one body. The undoped stacks' and crystalline oxides' values were calculated beforehand in the DFT code, with the same PAW files. A threshold shift is the vacuum step of a blank, which is the same stack with a layer of HfO₂, less this stack's.", "check_against_measurements": "This method missed its check: for six elements, differences between mean shifts were 0.32 V off, where 0.25 was allowed and predicting no change gives 0.44. That supports a large change's direction, and not its size. The other quantities are unchecked. No measured shift was compared for Ga. No measured shift was compared for Mo.", "limits": "There is no silicon channel, gate metal or fixed charge, and the layer was put at the interface by hand. The potentials have no explicit long-range electrostatics. PET-MAD's energies favour large dipoles more than r²SCAN's do, so it probably exaggerates differences between layers. The slab's free faces can set its gap. The melt's height is fixed by an assumed volume for each oxide, which the added thickness mostly repeats.", "note": "This is one small glass. Its step scatters from glass to glass by 0.6 to 1.2 V, depending on the layer, so only the mean of many is a prediction. A state's shares are as the DFT code divides it among the atoms, and another division would give other shares.", "zero_of_the_shifts": "The blank only adds HfO₂ to HfO₂, which should shift nothing, yet its vacuum step lies 0.26 ± 0.05 V from that of the stack with no layer, for an unknown cause. So the zero of these shifts is unsure by about that much, and those from the blank were mostly more negative than the measured ones.", "threshold_shift_of_all_cells_V": {"mean": 0.204, "standard_error": 0.068, "cells": 126, "mean_from_the_stack_with_no_layer": 0.467}, "r2SCAN": {"vacuum_step_hafnia_less_silica_eV": -1.866, "slab_gap_eV": 2.224, "highest_filled_state_shares": {"O": 0.96, "Si": 0.0, "Hf": 0.03, "Mo": 0.0, "Ga": 0.01}, "lowest_empty_state_shares": {"O": 0.37, "Si": 0.0, "Hf": 0.04, "Mo": 0.57, "Ga": 0.01}, "threshold_shift_V": 0.478, "largest_force_left_eV_per_angstrom": 0.07, "dopants": {"Ga": {"effective_coordination_number": 3.87, "oxygen_bond_angstrom": 1.839, "share_of_its_oxygens_on_Si": 0.32, "share_of_its_oxygens_on_Hf": 0.68}, "Mo": {"effective_coordination_number": 4.36, "oxygen_bond_angstrom": 1.822, "share_of_its_oxygens_on_Si": 0.1, "share_of_its_oxygens_on_Hf": 0.8}}, "Si_O_Si_bridges": 42, "oxygens_on_one_Si": 12, "O_O_bonds": 0}, "structure_from_the_learned_potentials": {"cell_angstrom": [10.5, 10.5, 29.0], "elements": "O O O Si O O Si Si O O O O O O Si O O Si Si O O O Si O O Si Si Si Si O O O Si Si O O O O O O O O O Si O Si O O O O O O Si Si Si O Si O Si O Si O O Si O Si Si O O O O O O O Hf O O O Hf O O O Hf O O O O Hf Hf Hf O Hf Hf Hf O Hf Hf O Hf O Hf Hf O O O Hf Hf O O O O O Hf O O O Hf O O O Hf Hf O Hf O Hf Hf O O O O O O O O O Hf O O O O O O O O O Mo O O O O Ga Ga O Ga O O O O Ga Ga Mo O O Ga O O", "tags": "00101011101100111000011000001111010101111000110011001100011111110000110021212221121112122211212111211121221221111212221222212111111222112222121211111111111111111111111", "positions_angstrom": [[1.993, 1.491, 8.842], [4.124, 2.274, 7.445], [4.305, 9.147, 15.516], [9.264, 4.665, 5.921], [8.692, 8.921, 10.122], [5.684, 2.677, 5.414], [5.038, 8.971, 9.122], [3.876, 4.663, 10.757], [8.163, 0.888, 10.224], [8.797, 4.752, 7.476], [2.615, 8.229, 12.166], [0.716, 5.787, 9.707], [2.145, 7.383, 7.905], [10.11, 0.345, 8.598], [6.014, 6.248, 9.329], [1.772, 10.487, 11.109], [3.455, 3.468, 9.738], [0.971, 0.713, 7.835], [4.201, 2.12, 5.84], [4.209, 0.537, 5.477], [8.827, 8.846, 5.931], [4.861, 4.087, 11.868], [8.706, 10.278, 9.211], [0.707, 1.694, 6.552], [6.186, 9.282, 5.91], [2.077, 8.446, 6.673], [9.853, 7.606, 6.24], [4.667, 9.713, 6.298], [5.232, 2.611, 12.418], [7.567, 8.222, 12.523], [0.422, 9.029, 13.468], [6.608, 4.903, 8.658], [0.854, 7.152, 8.87], [10.437, 3.14, 12.86], [7.365, 2.613, 7.545], [4.588, 5.867, 9.995], [4.688, 10.034, 7.887], [5.568, 7.561, 8.436], [0.579, 6.601, 12.363], [1.047, 8.309, 9.995], [4.137, 1.512, 11.971], [10.065, 7.369, 7.867], [2.804, 2.816, 5.266], [7.881, 3.848, 8.462], [3.623, 8.908, 9.88], [8.113, 2.24, 11.07], [1.689, 9.894, 7.277], [1.978, 3.761, 7.543], [0.153, 4.162, 11.616], [7.102, 6.789, 10.408], [3.549, 8.567, 5.997], [7.71, 10.076, 7.934], [4.199, 0.09, 16.206], [0.992, 5.469, 11.283], [2.926, 2.761, 8.412], [8.186, 3.61, 5.248], [1.425, 3.113, 6.158], [6.129, 9.24, 10.328], [1.395, 7.781, 13.123], [7.905, 1.781, 15.276], [7.381, 8.318, 10.911], [9.197, 2.256, 12.269], [6.674, 2.294, 11.776], [2.296, 9.019, 10.762], [9.304, 6.249, 5.504], [7.235, 2.443, 5.922], [7.643, 9.903, 6.323], [7.726, 0.898, 5.632], [8.366, 3.409, 9.931], [2.564, 5.208, 11.497], [0.268, 4.088, 5.588], [0.856, 7.983, 5.689], [8.293, 4.785, 23.7], [9.723, 7.951, 20.073], [1.749, 3.032, 23.324], [1.091, 2.602, 17.664], [8.291, 1.286, 23.695], [0.278, 10.033, 21.938], [9.664, 8.282, 22.225], [1.603, 7.631, 19.204], [3.049, 1.206, 15.734], [0.276, 3.034, 21.936], [3.456, 6.542, 19.249], [7.937, 4.828, 15.824], [6.878, 4.359, 19.731], [3.001, 10.04, 21.74], [1.806, 9.165, 16.552], [1.75, 10.033, 23.326], [1.75, 6.532, 23.319], [7.001, 6.532, 23.327], [3.641, 3.387, 17.855], [8.534, 3.096, 19.623], [4.416, 8.285, 22.222], [7.789, 10.48, 19.693], [3.044, 8.285, 23.692], [5.192, 3.14, 19.276], [8.076, 8.332, 17.456], [1.404, 10.488, 19.0], [6.997, 3.032, 23.324], [6.432, 10.198, 14.069], [6.224, 5.715, 16.665], [1.515, 0.65, 16.977], [0.601, 1.284, 23.752], [0.303, 5.206, 16.929], [3.044, 4.782, 23.69], [9.664, 1.283, 22.224], [0.138, 8.835, 15.408], [5.853, 8.287, 23.752], [5.526, 3.032, 21.934], [0.049, 0.313, 15.854], [4.287, 1.342, 20.064], [3.784, 10.419, 17.765], [3.309, 10.139, 19.647], [3.002, 6.534, 21.736], [6.933, 7.391, 15.819], [5.528, 6.535, 21.938], [4.411, 1.282, 22.224], [0.603, 4.786, 23.75], [9.122, 9.972, 18.324], [8.252, 10.033, 21.741], [6.999, 10.033, 23.324], [9.662, 4.783, 22.225], [8.294, 8.283, 23.698], [7.165, 6.419, 19.82], [0.603, 8.28, 23.75], [0.026, 6.303, 18.84], [4.47, 3.149, 15.745], [5.24, 2.719, 14.021], [9.5, 6.999, 14.779], [9.322, 1.28, 20.175], [4.302, 4.782, 20.098], [8.25, 6.533, 21.742], [0.278, 6.532, 21.93], [5.852, 4.783, 23.749], [4.161, 8.345, 20.041], [3.317, 6.585, 17.236], [4.415, 4.783, 22.22], [5.85, 1.282, 23.75], [2.997, 3.029, 21.737], [3.043, 1.285, 23.7], [8.249, 6.358, 18.176], [8.248, 3.037, 21.74], [6.85, 1.737, 19.397], [5.53, 10.034, 21.931], [1.813, 5.126, 18.956], [10.135, 7.9, 17.377], [7.149, 0.19, 15.505], [1.855, 7.351, 14.655], [5.585, 6.405, 18.513], [4.913, 5.067, 15.459], [6.802, 9.937, 17.192], [7.819, 3.142, 16.51], [3.058, 7.865, 15.988], [9.018, 2.922, 17.769], [9.696, 5.264, 15.327], [2.481, 3.989, 15.68], [7.155, 8.488, 19.384], [1.285, 2.266, 13.062], [10.11, 3.902, 14.24], [0.232, 9.057, 18.961], [2.383, 1.322, 12.062], [1.887, 4.116, 17.34], [9.597, 4.87, 20.038], [8.532, 9.292, 15.407], [7.916, 7.805, 14.222], [5.452, 1.132, 16.088], [6.07, 3.511, 17.223]]}, "structure_after_r2SCAN": {"cell_angstrom": [10.5, 10.5, 29.0], "elements": "O O O Si O O Si Si O O O O O O Si O O Si Si O O O Si O O Si Si Si Si O O O Si Si O O O O O O O O O Si O Si O O O O O O Si Si Si O Si O Si O Si O O Si O Si Si O O O O O O O Hf O O O Hf O O O Hf O O O O Hf Hf Hf O Hf Hf Hf O Hf Hf O Hf O Hf Hf O O O Hf Hf O O O O O Hf O O O Hf O O O Hf Hf O Hf O Hf Hf O O O O O O O O O Hf O O O O O O O O O Mo O O O O Ga Ga O Ga O O O O Ga Ga Mo O O Ga O O", "tags": "00101011101100111000011000001111010101111000110011001100011111110000110021212221121112122211212111211121221221111212221222212111111222112222121211111111111111111111111", "positions_angstrom": [[1.993, 1.491, 8.842], [4.124, 2.274, 7.445], [4.086, 9.179, 15.337], [9.264, 4.665, 5.921], [8.695, 8.918, 10.098], [5.684, 2.677, 5.414], [5.015, 8.947, 9.084], [3.871, 4.695, 10.716], [8.132, 0.88, 10.194], [8.797, 4.752, 7.476], [2.548, 8.178, 12.14], [0.745, 5.757, 9.654], [2.145, 7.383, 7.905], [10.11, 0.345, 8.598], [5.996, 6.244, 9.272], [1.801, 10.468, 11.096], [3.439, 3.485, 9.732], [0.971, 0.713, 7.835], [4.201, 2.12, 5.84], [4.209, 0.537, 5.477], [8.827, 8.846, 5.931], [4.908, 4.125, 11.781], [8.706, 10.278, 9.195], [0.707, 1.694, 6.552], [6.186, 9.282, 5.91], [2.077, 8.446, 6.673], [9.853, 7.606, 6.24], [4.667, 9.713, 6.298], [5.231, 2.644, 12.34], [7.454, 8.261, 12.438], [0.275, 8.993, 13.289], [6.592, 4.885, 8.641], [0.854, 7.152, 8.87], [10.434, 3.098, 12.792], [7.365, 2.613, 7.545], [4.564, 5.898, 9.942], [4.688, 10.034, 7.887], [5.556, 7.554, 8.375], [0.478, 6.54, 12.256], [1.022, 8.31, 9.987], [4.132, 1.558, 11.88], [10.065, 7.369, 7.867], [2.804, 2.816, 5.266], [7.881, 3.848, 8.462], [3.616, 8.852, 9.866], [8.11, 2.223, 11.042], [1.689, 9.894, 7.277], [1.978, 3.761, 7.543], [0.196, 4.074, 11.524], [7.099, 6.789, 10.335], [3.549, 8.567, 5.997], [7.71, 10.076, 7.934], [3.98, 0.127, 16.01], [0.991, 5.412, 11.22], [2.926, 2.761, 8.412], [8.186, 3.61, 5.248], [1.425, 3.113, 6.158], [6.115, 9.245, 10.257], [1.261, 7.74, 13.006], [7.707, 1.785, 15.051], [7.354, 8.322, 10.828], [9.213, 2.194, 12.219], [6.688, 2.293, 11.775], [2.292, 8.993, 10.742], [9.304, 6.249, 5.504], [7.235, 2.443, 5.922], [7.643, 9.903, 6.323], [7.726, 0.898, 5.632], [8.369, 3.409, 9.929], [2.567, 5.217, 11.491], [0.268, 4.088, 5.588], [0.856, 7.983, 5.689], [8.024, 4.81, 23.481], [9.472, 7.963, 19.853], [1.48, 3.057, 23.105], [0.868, 2.622, 17.479], [8.022, 1.311, 23.476], [0.008, 10.058, 21.719], [9.395, 8.308, 22.006], [1.366, 7.654, 19.022], [2.837, 1.232, 15.514], [0.006, 3.06, 21.718], [3.224, 6.56, 19.052], [7.73, 4.843, 15.57], [6.632, 4.382, 19.525], [2.731, 10.065, 21.522], [1.575, 9.196, 16.365], [1.48, 10.058, 23.107], [1.481, 6.557, 23.1], [6.731, 6.558, 23.108], [3.425, 3.436, 17.67], [8.287, 3.124, 19.399], [4.146, 8.31, 22.003], [7.548, 10.507, 19.448], [2.775, 8.31, 23.473], [4.955, 3.155, 19.091], [7.866, 8.349, 17.274], [1.166, 10.514, 18.78], [6.727, 3.057, 23.105], [6.222, 10.174, 13.908], [6.032, 5.717, 16.493], [1.282, 0.692, 16.751], [0.332, 1.309, 23.533], [0.087, 5.232, 16.751], [2.775, 4.807, 23.471], [9.394, 1.308, 22.006], [-0.076, 8.849, 15.215], [5.583, 8.312, 23.533], [5.256, 3.057, 21.715], [-0.167, 0.341, 15.618], [4.035, 1.362, 19.858], [3.543, 10.471, 17.563], [3.052, 10.16, 19.433], [2.733, 6.56, 21.517], [6.695, 7.416, 15.664], [5.259, 6.56, 21.719], [4.142, 1.307, 22.005], [0.334, 4.811, 23.531], [8.921, 9.984, 18.127], [7.982, 10.058, 21.522], [6.73, 10.058, 23.105], [9.392, 4.809, 22.006], [8.025, 8.308, 23.479], [6.924, 6.445, 19.617], [0.334, 8.306, 23.532], [-0.197, 6.316, 18.649], [4.245, 3.202, 15.579], [5.167, 2.772, 13.938], [9.296, 7.007, 14.625], [9.062, 1.309, 19.958], [4.057, 4.804, 19.896], [7.981, 6.558, 21.523], [0.009, 6.558, 21.711], [5.582, 4.808, 23.53], [3.913, 8.374, 19.831], [3.064, 6.622, 17.072], [4.146, 4.808, 22.001], [5.58, 1.308, 23.532], [2.728, 3.054, 21.518], [2.773, 1.31, 23.481], [7.996, 6.365, 17.966], [7.978, 3.062, 21.521], [6.602, 1.767, 19.174], [5.261, 10.059, 21.712], [1.579, 5.132, 18.778], [9.918, 7.902, 17.187], [6.934, 0.214, 15.329], [1.642, 7.312, 14.55], [5.346, 6.417, 18.317], [4.68, 5.117, 15.311], [6.622, 9.988, 17.044], [7.6, 3.158, 16.258], [2.846, 7.903, 15.829], [8.773, 2.966, 17.55], [9.509, 5.271, 15.135], [2.256, 4.013, 15.494], [6.922, 8.505, 19.187], [1.29, 2.245, 13.035], [10.046, 3.889, 14.139], [0.016, 9.07, 18.753], [2.388, 1.34, 11.992], [1.654, 4.141, 17.148], [9.339, 4.897, 19.828], [8.315, 9.303, 15.251], [7.701, 7.798, 14.112], [5.247, 1.144, 15.916], [5.866, 3.523, 17.011]]}, "run_times": ["melt and quench of 2 cells with the learned potential PET-MAD, 64 runs (167 atoms): 2,276 to 6,122 s each on 4 vCPUs (AMD EPYC, Intel Xeon).", "r²SCAN relaxation, 128 runs (167 atoms): 87 to 890 s each on 16 vCPUs (AMD EPYC, Intel Xeon).", "HSE06 single point, 4 runs (167 atoms): 673 to 1,024 s each on 16 vCPUs (AMD EPYC, Intel Xeon)."]}